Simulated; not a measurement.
{"formula": "Sn3GeO8", "space_group": "Immm", "property": "point defect", "of": {"defect": "interstitial O"}, "method": {"name": "r²SCAN supercell at one k-point, searched from several starting structures in PBEsol, corrected for its size, and set against HSE06's band edges", "program": "VASP 6.6.1, with our DFT code for the band edges and the permittivity, and pydefect 0.10.1 for the correction", "known_error": "This sort of defect wasn't checked systematically, but donors' levels deeper than 0.1 eV were 0.4 eV from measured ones on average, and anion vacancies' 0.6 eV; formation energies were 0.5 eV off for Schottky and Frenkel pairs, nearly all in halides, and a like calculation of neutral oxygen vacancies was 0.8 eV off."}, "notes": ["Charges from +2 to −2 were calculated, in a supercell of 96 atoms whose images lie 11.2 Å apart. There, at one mean-value k-point, away from Γ, VASP relaxed 31 defect structures with PBEsol, and then, with r²SCAN, the best at each charge that the defect held. A relaxation stops, often at its first step in the second functional, once it is predicted to gain under 4 meV more in the first or 8 meV in the second, and that gain is counted. One that runs out of steps may have up to 50 meV left. The size correction (after Kumagai and Oba) uses a static permittivity of 10.2 to 13.8 by axis.", "O₂ is taken as no richer than at 1000 K and 1 bar, and all else is at 0 K.", "The remaining notes are on the crystal's structure and ground state.", "The gap of an oxide of Zn, Cd, In or tetravalent Sn in r²SCAN is often half the real one."], "caution": "Some of these results are doubtful; see the notes after them.", "structure": {"cell": {"a": 6.239, "b": 6.609, "c": 6.627}, "sites": [["Sn", "2a", 0, 0, 0], ["Sn", "4f", 0.2494, 0.5, 0], ["Ge", "2b", 0, 0.5, 0.5], ["O", "4g", 0, 0.3028, 0], ["O", "4h", 0, 0.2028, 0.5], ["O", "8m", 0.2675, 0, 0.1874]], "relaxed_in": "r²SCAN", "starting_structure": "an ordered model of a disordered alloy, made by putting other elements into a structure from the Materials Project or the Crystallography Open Database and relaxing it with the learned potential PET-OMat"}, "values": {"host_band_gap_eV": 2.88, "stable_charges": [1, 0], "transition_levels": [{"charges": "+1/0", "above_valence_band_eV": 0.8, "below_conduction_band_eV": 2.07}], "formation_energy_with_fermi_level_at_valence_band_top_eV": {"+2": 2.99, "+1": 2.78, "0": 3.58, "-1": 6.92, "-2": 9.68}, "formation_energy_with_fermi_level_in_mid_gap_eV": 3.58, "growth_for_these_energies": {"favours_the_defect": "most", "chemical_potentials_from_elements_at_0_K_eV": {"O": -1.1}, "in_equilibrium_with": ["the phases into which the crystal would decompose, in its place", "O₂ gas at 1000 K and 1 bar"]}, "opposite_growth": {"chemical_potentials_from_elements_at_0_K_eV": {"O": -2.73}, "in_equilibrium_with": ["the phases into which the crystal would decompose, in its place", "elemental Ge", "solid SnO₂ from the Materials Project"], "adds_to_formation_energy_eV": 1.63}, "unpaired_electrons": {"+1": 1, "0": 0}, "capture_of_a_carrier": {"charge_before": 1, "captures": "electron", "zero_phonon_line_eV": 2.07, "relaxation_energy_eV": 1.02, "mean_phonon_energy_meV": 80, "huang_rhys_factor": 12.8, "classical_barrier_to_nonradiative_capture_eV": 0.27, "emission_peak_if_radiative_eV": 1.05, "emission_width_at_300_K_eV": 0.7}}, "ground_state": {"method": "r²SCAN", "program": "our DFT code", "energy_above_hull_meV_per_atom": 35, "magnetic_order": "none"}, "notes_on_the_results": {"notes": ["Aligned by the mean electrostatic potential, HSE06's valence-band top lies 0.90 eV below r²SCAN's, and its conduction-band bottom 0.19 eV above r²SCAN's, whose gap is 1.78 eV with the supercell's settings. These values leave out spin–orbit coupling, which hardly changes the ground state's gap. Unless it is said below, a deep level stays put while those edges move, so its depth changes by that edge's shift.", "With r²SCAN, VASP also ran the states that are stable or nearly so in a larger supercell, of 252 atoms whose images lie 14.6 Å apart, but at a charge of +2, a carrier that was held in the first cell didn't stay localised there. So they all keep the first cell's energies, of which that state's is less sure than usual.", "No negative state was found to be stable in the gap (though the crossing (0/−2) lies only 0.17 eV inside the conduction band).", "At a charge of 0, it has 1 O at 1.50 Å, and one O atom has moved 0.7 Å away from it. At a charge of +1, with one unpaired electron and 68% of the atoms' spin on two O, it has 1 O at 1.37 Å, and one O atom has moved 0.8 Å away from it.", "At a charge of +2 it or the atoms near it can rearrange, but the best such structure that was found misses being stable by 0.21 eV where it comes nearest: it has 1 O at 1.38 Å.", "These energies put the crystal 35 meV per atom above its competing phases of other formulas, so it is taken as level with them, which narrows the chemical potentials' range or fixes them. From its element at 0 K, whatever else that would form, it costs 1.10 eV less.", "At a charge of +1 the defect can capture an electron from the conduction-band bottom, which frees 2.07 eV. The atoms then move, by 2.4 amu^½ Å in mass-weighted distance, and give 1.02 eV to phonons, so the emission peaks at 1.05 eV. Of that relaxation, 0.31 eV is the correction for the cell's size, mostly for the ions' polarisation beyond it. The motion and its forces are only those within the cell. By the forces that set off that motion, the phonons' mean energy is 80 meV, and so the Huang–Rhys factor is 13. That makes the band 0.67 eV wide at half its height in the cold, and 0.70 eV at 300 K. The two states' parabolas cross 0.27 eV up, which is the classical barrier to capture without light. Any error in HSE06's gap passes into these energies. Stiff modes rule the phonons' mean energy, so the Huang–Rhys factor is a lower bound. In our tests in GaN, this method's emission peaks were 0.15 to 0.9 eV too low.", "The level (+1/0) lies inside r²SCAN's own valence band, and would leave the gap if it moved with that edge to HSE06's. Each charge's spin was chosen in PBEsol, at a k-point that splits degenerate levels, so a higher one may be the true one. Only its likeliest places were calculated, so a lower one may have been missed. Only the nearest neighbours are listed, so longer bonds may be left out. HSE06 often makes so wide a gap too narrow, by a few tenths of an eV or, in the widest, by over 2 eV, so levels may lie further from one edge or both than is given, and one just inside the true gap may be missed. The edges' error also passes into the formation energies of charged states, and of those with a shallow or localised carrier."]}, "run_times": {"this_property": ["Our DFT code, r²SCAN single point (12 atoms, 4×4×4 k-mesh): 4 s on 4 vCPUs (AMD EPYC).", "Our DFT code, HSE06 single point (12 atoms, 4×4×4 k-mesh): 16 s on 16 vCPUs (AMD EPYC).", "Our DFT code, r²SCAN single point with band energies (12 atoms, 5×5×5 k-mesh, bands at 4 k-points): 7 s on 4 vCPUs (AMD EPYC).", "Our DFT code, r²SCAN DFPT Γ-point phonons, permittivity and Born charges with their ground state (12 atoms, 108 k-points, further k-points of its own for the field's response): 29 s on 16 vCPUs (AMD EPYC).", "pydefect, finite-size charge corrections, 29 runs: 2 to 3 s each on 4 vCPUs, summing to 61 s.", "Its runs, timed or not, include those on the perfect crystal, and any on an element, but not those behind its hull of competing phases."]}}